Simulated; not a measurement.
{"formula": "K2MoO3S", "space_group": "C2/m", "property": "elastic stiffness", "method": {"name": "r²SCAN, from the stresses under strains of about 1% with the atoms relaxed, at 0 K", "program": "dft", "known_error": "In our tests of r²SCAN on semiconductors and insulators without moments, the bulk modulus was typically 6% from the measured one (167 crystals), and the shear modulus 4%, mostly too high (57)."}, "notes": ["The constants are the independent ones, in Voigt's notation, with x along a and y in the plane of a and b.", "The first three moduli are a polycrystal's, as Hill's means of Reuss's and Voigt's bounds, and they give the sound speeds and the Debye temperature. The hydrostatic bulk modulus is a single crystal's, in the limit of zero pressure. The minimum conductivity is Cahill's estimate of what vibrations alone would carry in the same solid fully disordered, at high temperature, and isn't the crystal's.", "An elastically stable crystal can still have unstable vibrations.", "The remaining notes are on the crystal's structure and ground state.", "In a wide-gap oxide of Ti, V, Nb, Ta, Mo or W, the gap in r²SCAN is typically 0 to 15% below the measured edge of absorption, by our tests."], "caution": "Some of these results are doubtful; see the notes after them.", "values": {"bulk_modulus_GPa": 26.0, "shear_modulus_GPa": 7.3, "young_modulus_GPa": 20.1, "poisson_ratio": 0.37, "elastically_stable": true, "elastic_constants_GPa": {"C11": 47.9, "C12": 16.4, "C13": 18.8, "C22": 51.0, "C23": 11.8, "C33": 47.2, "C44": 4.5, "C55": 16.1, "C66": 4.1, "C15": 0.7, "C25": 2.7, "C35": 9.1, "C46": -3.5}, "density_g_per_cm3": 2.95, "hydrostatic_bulk_modulus_GPa": 25.4, "bulk_modulus_bounds_GPa": [25.4, 26.7], "shear_modulus_bounds_GPa": [3.1, 11.5], "universal_anisotropy_index": 14, "bulk_over_shear_modulus": 3.55, "young_moduli_along_x_y_z_GPa": [36.9, 44.5, 34.6], "linear_compressibilities_along_x_y_z_per_TPa": [10.2, 13.2, 16.1], "longitudinal_sound_speed_km_per_s": 3.48, "transverse_sound_speed_km_per_s": 1.58, "mean_sound_speed_km_per_s": 1.78, "debye_temperature_K": 193, "minimum_lattice_thermal_conductivity_W_per_m_K": 0.49}, "structure": {"cell": {"a": 12.953, "b": 6.144, "c": 7.611, "beta": 109.24}, "sites": [["K", "4i", 0.0077, 0, 0.2952], ["K", "4i", 0.3265, 0, 0.7645], ["Mo", "4i", 0.3503, 0, 0.2908], ["O", "4i", 0.4493, 0, 0.1802], ["O", "8j", 0.1343, 0.2659, 0.5699], ["S", "4i", 0.1811, 0, 0.0824]], "relaxed_in": "r²SCAN", "starting_structure": "a calculated one from the Materials Project"}, "ground_state": {"method": "r²SCAN", "program": "dft", "energy_above_hull_meV_per_atom": 0, "magnetic_order": "none"}, "notes_on_the_results": {"notes": ["The crystal is so anisotropic that its polycrystal's shear modulus, and what follows from that, is only a rough guide.", "Its softest strain costs so little that a small error could make it unstable, so the shear modulus, and all that follows from that, is rough."]}, "run_times": {"this_property": ["r²SCAN relaxation in a fixed cell for the elastic constants, 9 runs (14 atoms, 72 k-points): from 10 s to 31 s (both of those: 6 steps) on 16 vCPUs (AMD EPYC), summing to 2.4 min."]}}